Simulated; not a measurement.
{"formula": "KLa4Te5", "space_group": "Immm", "property": "orbital make-up of the electronic states", "method": {"name": "r²SCAN+rVV10, with Löwdin's projections of the states", "program": "our DFT code", "known_error": "In our tests on 61 crystals, our DFT code and VASP agreed within 0.05 eV on a centre and 1 point on a share nine times in ten, but another choice of orbitals often changes a share by 10 to 60% of itself, and typically moves a centre by 0.1 eV, or by 0.3 for an early metal's d and 0.7 for a metal's p."}, "notes": ["Our DFT code projects the states on free atoms' orbitals, made orthogonal by Löwdin's method, and our own script averages over energy, so counts and shares are approximate.", "A shell's centre is the mean energy of the middle 80% of its filled states, over all its element's atoms, and its marks are the means around their 10% and 90% points. Its count includes its share of the bonds, so a formally empty shell has one too.", "Energies are from the Fermi level, and states are counted down to −12 eV, or −17 for K 3p, La 5d, Te 5s and Te 5p. A shell may have gaps between its marks, so its centre is a mean and needn't be a level. Weight in a distant band can pull a mark far out, and the centre too.", "Densities of states are of both spins, and are converged to about 5%, except beside narrow peaks and in dips. Those at the Fermi level are averaged over about 0.1 eV, so beside a steep edge they take in its tail.", "The empty d shell of K isn't projected on, though those of Ca, Sr and Ba are. So the other atoms' figures take in part of that weight, and can read up to about a fifth higher than they would beside one of those three.", "The rest of the states lies in shells that aren't named, such as most elements' outer s, or in no orbital, as between the atoms. Most metals' empty p shells aren't projected on, so their neighbours' counts and shares take in part of that weight.", "The d shell of La is wide enough to take in part of the neighbours' states, so its weight in the filled states and at the Fermi level can be too high.", "The f shell of La is empty in the free atom, so its count is mixed in from other states, and its weight in the filled states and at the Fermi level depends much on the projection.", "These states are calculated without spin–orbit coupling, which would split Te 5p."], "structure": {"cell": {"a": 4.588, "b": 6.514, "c": 23.286}, "sites": [["K", "2a", 0, 0, 0], ["La", "4i", 0, 0, 0.2044], ["La", "4i", 0, 0, 0.3997], ["Te", "2d", 0.5, 0, 0.5], ["Te", "4j", 0.5, 0, 0.106], ["Te", "4j", 0.5, 0, 0.3021]], "relaxed_in": "r²SCAN+rVV10", "starting_structure": "a calculated one from the Alexandria database"}, "values": {"filled_shells": {"K 3p": {"electrons_per_atom": 6.0, "centre_eV": -14.96, "lower_mark_eV": -15.0, "upper_mark_eV": -14.9}, "La 5d": {"electrons_per_atom": 2.1, "centre_eV": null, "lower_mark_eV": null, "upper_mark_eV": -0.3}, "La 4f": {"electrons_per_atom": 0.2, "centre_eV": -2.2, "lower_mark_eV": -4.2, "upper_mark_eV": -0.1}, "Te 5s": {"electrons_per_atom": 1.6, "centre_eV": -11.93, "lower_mark_eV": -12.4, "upper_mark_eV": -11.6}, "Te 5p": {"electrons_per_atom": 4.5, "centre_eV": -3.62, "lower_mark_eV": -4.6, "upper_mark_eV": -2.8}}, "states_at_the_fermi_level_per_eV_per_atom": 0.45, "mean_states_per_eV_per_atom_in_ranges_from_the_fermi_level": {"−1.5 to 0 eV": 0.2, "−0.3 to 0 eV": 0.39, "0 to 0.3 eV": 0.57, "0 to 1.5 eV": 3.27}, "shares_at_the_fermi_level_percent": {"La 5d": 72, "La 4f": 16, "Te 5p": 6, "the rest": 6}, "states_at_the_fermi_level_per_eV_per_atom_of_its_element": {"La 5d": 0.81, "La 4f": 0.18, "Te 5s": 0.002, "Te 5p": 0.053}}, "ground_state": {"method": "r²SCAN+rVV10", "program": "our DFT code", "energy_above_hull_meV_per_atom": 16, "magnetic_order": "none"}, "notes_on_the_results": {"notes": ["Part of La 5d lies far down, among the s bands, which pull its lower mark down to −8.5 eV, and can pull its centre too, which comes out at −3.13 eV, so neither is given as a value.", "Within 1.5 eV of the Fermi level the density of states, per eV and atom and averaged over about 0.1 eV, is highest (11.02) at +1.30 eV. Unaveraged, it is under 0.002, as in a gap or a very light band, from about −2.28 to −1.13 eV."]}, "run_times": {"this_property": ["Our DFT code, r²SCAN+rVV10 single point with density of states (10 atoms, 8×8×8 k-mesh, 15×15×15 k-mesh for the density of states): 2.4 min on 16 vCPUs (Intel Xeon)."]}}